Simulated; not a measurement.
{"title": "Diffusion of Li through hexagonal VN, by V vacancies", "series": ["Guests in hexagonal VN, on the V site", "Li in conducting nitrides, on a metal's site"], "method": "Plane-wave PAW DFT in our DFT code, in a neutral periodic cell of the ideal crystal, of fixed size, at 0 K, with no zero-point energy or spin–orbit coupling. The learned potential PET-OMat-S 1.0 proposed starting structures, and gives none of the values. r²SCAN relaxed them with quicker settings: a 2×2×2 k-mesh, a smearing of 0.2 eV, coarser grids, larger cores for a host's late metals, and plane waves that fade out around 390 eV. r²SCAN's energies are single points at those structures, on a 6×6×6 mesh (interpolated from a coarser one) with that cutoff at 510 eV and a search for lower electronic and magnetic states, and are extrapolated from a smearing of 0.1 eV to none. PBEsol, RPBE and optB86b-vdW gave single points on the coarse mesh, with spin only where r²SCAN has moments and with those structures stretched to each one's own lattice, and take r²SCAN's correction for the mesh.", "search": "The potential found 8 forms and tried 47 paths between them. r²SCAN then made 7 relaxations, screened the saddles that could matter by single points, and made 5 climbing-image elastic bands, from bent starts. No saddle's vibrations were calculated. The search allows one vacancy, within 4.8 Å of the guest, and at most one host atom on a wrong site, so it leaves out clusters of vacancies. This is diffusion through the perfect lattice, while in a real film grain boundaries are often much faster.", "definitions": "The migration barrier is the highest saddle of the lowest path found on which the guest can travel without end, over the defect's lowest form. The pair has to travel as a whole, so the vacancy must also get round the guest, or leave it and come back. A binding energy is positive where the two attract. The activation energies are the highest saddle over the lone guest on its site, with and without the cost of making the vacancy, and hold at low temperature while few guests are paired. But where a vacancy costs less than the binding energy, most guests on these sites are paired in equilibrium, so the one with equilibrium vacancies counts from the pair, and equals the migration barrier. Clusters aren't allowed for. A guest that prefers another sort of site has to pay that difference too. A removed host atom goes to a reservoir at either of two limits. Each is where the host meets that pure element (body-centred cubic V; N₂ gas) or, if that comes first, where the other element's vacancies cost nothing. Each method has its own limits, which are named as in r²SCAN. These are outer bounds, which ignore antisites, the host's other compounds and any that the guest would form. A relaxation volume is by how much the defect would swell the crystal at a fixed shape (which the bulk modulus also assumes), and directions are on the conventional cell's three axes.", "known_errors": "Against measurements, the main method's activation energies with equilibrium vacancies, taken at a pure element's chemical potential or midway between the two and not at these records' narrower limits, were 51% off on average (2.25 eV, and at worst 101% too high, for Mo in MoSi₂) for 10 cases in TiC, ZrC, NbC, NiAl, MoSi₂, TiSi₂, CoSi₂ and TiN, and 9 were too high. That misses our mark for the values. The other functionals erred alike. The cell's size and the search's limits explain a part. The rest, which wasn't tested, is probably that real samples are off stoichiometry, and diffuse by clusters of defects or along boundaries. So diffusion in a real film may be many decades faster. The barrier wasn't checked apart from the other terms. In tests, a final mesh 1.6 times as dense moved 9 barriers by 0.01 eV on average (0.4% of their size, and 0.03 eV at most), and 21 vacancies' formation energies by 0.03 eV on average (1.4% of their size, and 0.13 eV at most). Cells of twice the size moved 14 barriers by 0.09 eV on average (3.0% of their size, and 0.39 eV at most), and 12 vacancies' formation energies by 0.07 eV on average (2.3% of their size, and 0.29 eV at most). VASP in our DFT code's place moved 7 barriers by 0.01 eV on average (0.3% of their size, and 0.02 eV at most), and 4 vacancies' formation energies by 0.01 eV on average (0.3% of their size, and 0.02 eV at most). The search can miss a lower path or form. Of 53 routes that a test searched again, twice as hard and with other potentials, 4 ended with a saddle or a resting form over 0.1 eV lower, and 2 with one that much higher, by up to 23% of the barrier. Binding energies are less sure in proportion. The denser mesh moved 7 of them by 0.03 eV on average (9% of their size, and 0.06 eV at most), and the larger cells moved 10 by 0.04 eV (10%, and 0.14 eV at most).", "doubts": ["Some of these results are doubtful; see the notes after them."], "host": {"name": "hexagonal VN", "structure": "WC type", "space_group": "P-6m2 (187)", "r²SCAN lattice constants, Å": [2.728, 2.728, 2.633], "r²SCAN bulk modulus, GPa": 359, "supercell": "128 sites, at least 10.53 Å from their images", "formation energy, eV per atom": {"r²SCAN": -1.35, "PBEsol": -1.38, "RPBE": -0.97, "optB86b-vdW": -1.37}, "r²SCAN mean Bader charges, e": {"V": 1.49, "N": -1.49}, "r²SCAN chemical potentials, in eV from the pure elements'": {"V-rich": {"V": 0.0, "N": -2.71}, "N-rich": {"V": -2.71, "N": 0.0}}}, "values": {"migration barrier, eV": {"r²SCAN": 2.05, "PBEsol": 2.16, "RPBE": 2.06, "optB86b-vdW": 2.1}, "vacancy's formation energy, eV": {"against pure V": {"r²SCAN": 4.66, "PBEsol": 4.79, "RPBE": 4.03, "optB86b-vdW": 4.69}, "V-rich": {"r²SCAN": 4.66, "PBEsol": 4.79, "RPBE": 4.03, "optB86b-vdW": 4.69}, "N-rich": {"r²SCAN": 1.95, "PBEsol": 2.03, "RPBE": 2.08, "optB86b-vdW": 1.96}}, "activation energy with equilibrium vacancies, eV": {"V-rich": {"r²SCAN": 6.32, "PBEsol": 6.54, "RPBE": 5.68, "optB86b-vdW": 6.38}, "N-rich": {"r²SCAN": 3.61, "PBEsol": 3.78, "RPBE": 3.74, "optB86b-vdW": 3.65}}, "binding energy of the lowest pair, eV": {"r²SCAN": 0.38, "PBEsol": 0.41, "RPBE": 0.41, "optB86b-vdW": 0.42}, "activation energy at a fixed concentration of vacancies, eV": {"r²SCAN": 1.67, "PBEsol": 1.75, "RPBE": 1.65, "optB86b-vdW": 1.69}, "r²SCAN binding energy of a pair 4.72 Å apart, partly with the quicker settings, eV": -0.08, "the path's highest hop that moves the guest": {"in which": "the guest moves 2.47 Å", "its top over the lowest pair, eV": {"r²SCAN": 0.49, "PBEsol": 0.51, "RPBE": 0.46, "optB86b-vdW": 0.5}}, "directions": "That barrier is for travel within the (0 0 1) plane or any equivalent. A vacancy that goes further than 4.8 Å from the guest wasn't tried, and might open more directions at that barrier.", "migration barrier in all three dimensions (an upper bound), eV": {"r²SCAN": 3.2, "PBEsol": 3.32, "RPBE": 3.04, "optB86b-vdW": 3.22}, "agreement": "r²SCAN, PBEsol, RPBE and optB86b-vdW put the migration barrier from 2.05 to 2.16 eV, a spread of 5% of r²SCAN's value."}, "rates": {"about": "Each is log₁₀ of a rate in s⁻¹, as ν exp(−E/kT) with that functional's energy. ν is 5.3 THz, the frequency in a sine-shaped well of the limiting hop's r²SCAN height, length and mass. That leaves out the entropy and the number of equivalent hops, which can add two or more decades, and an error of 0.1 eV is 0.75 decades at 400 °C.", "one pair's passages over the highest saddle": {"100 °C": {"r²SCAN": -14.9, "PBEsol": -16.4, "RPBE": -15.1, "optB86b-vdW": -15.7}, "400 °C": {"r²SCAN": -2.6, "PBEsol": -3.4, "RPBE": -2.7, "optB86b-vdW": -3.0}, "800 °C": {"r²SCAN": 3.1, "PBEsol": 2.6, "RPBE": 3.1, "optB86b-vdW": 2.8}}}, "the lowest form, in r²SCAN": {"form": "The guest is on a site of V, 0.13 Å from its centre. Empty site: V (2.6 Å from the guest).", "guest's nearest atoms' distances, Å": {"N": [2.04, 2.04, 2.12, 2.12, 2.22, 2.22], "V": [2.58, 2.58, 2.58]}, "guest's Bader charge, e": 0.87, "guest's Bader volume, Å³": 2.7, "guest's moment, μB": 0.0, "relaxation volume, Å³": -2.0, "atoms around the guest (x y z from it, Å)": "N 1.21 -0.87 1.40; N 1.21 -0.87 -1.40; N -0.12 1.63 1.35; N -0.12 1.63 -1.35; N -1.55 -0.82 1.35; N -1.55 -0.82 -1.36; V -0.13 -0.01 2.57; V -0.13 -0.01 -2.57; V 1.24 -2.26 0.00; V 1.25 2.36 0.00; V -1.46 2.37 0.00; V -1.50 -2.36 0.00; V -2.85 -0.03 0.00; N 2.59 1.66 1.36; N 2.59 1.66 -1.36; N -0.13 -3.15 1.30; N -0.13 -3.15 -1.31"}, "the highest saddle, in r²SCAN": {"on a hop in which": "an atom of V moves 2.71 Å", "that atom's nearest atoms' distances, Å": {"N": [1.89, 1.89, 2.05, 2.05], "Li": [2.31]}, "guest's nearest atoms' distances, Å": {"N": [1.96, 1.96, 2.1, 2.1, 2.28, 2.28], "V": [2.31, 2.49]}, "guest's Bader charge, e": 0.85, "guest's Bader volume, Å³": 2.5, "guest's moment, μB": 0.03, "relaxation volume, Å³": -0.8, "atoms around the guest (x y z from it, Å)": "N -1.16 -0.80 1.36; N -1.16 -0.80 -1.36; N 0.24 1.59 1.36; N 0.24 1.59 -1.36; N 1.66 -0.77 1.36; N 1.66 -0.77 -1.36; V 2.22 0.65 -0.01; V -2.49 0.02 0.00; V -1.02 2.35 0.00; V -1.12 -2.34 0.00; V 0.26 0.03 2.58; V 0.26 0.03 -2.59; V 1.64 -2.28 0.00; N -2.45 1.60 1.30; N -2.45 1.60 -1.30; N 0.27 -3.11 1.30; N 0.27 -3.11 -1.30"}, "path": {"about": "Energies here are r²SCAN's with the quicker settings, over form A, which is the lowest with the final ones. These hops can be repeated without end, and each round advances the guest by 2.36 Å along [1 -1 0] on average.", "forms": {"A": {"energy, eV": 0.0, "form": "The guest is on a site of V, 0.13 Å from its centre. Empty site: V (2.6 Å from the guest)."}}, "hops": [{"from": "A", "to": "A", "in which": "an atom of V moves 2.71 Å", "top, eV": 2.18}, {"from": "A", "to": "A", "in which": "an atom of V moves 2.55 Å", "top, eV": 1.7}, {"from": "A", "to": "A", "in which": "the guest moves 2.47 Å", "top, eV": 0.49}]}, "notes_on_the_results": {"doubts": ["The final run for the highest saddle fell 0.18 eV into another electronic or magnetic state, and the atoms weren't relaxed again."]}, "run_times": ["r²SCAN relaxation of the perfect supercell, in our DFT code (128 atoms): 50 s on 16 vCPUs (AMD EPYC).", "r²SCAN single points at the full cutoff, on the fine mesh with a search for lower electronic states, and on the coarse mesh, in our DFT code, 2 runs (127 to 128 atoms): 379 to 614 s each on 32 vCPUs (AMD EPYC).", "single points in PBEsol, RPBE, optB86b-vdW, in our DFT code, 2 runs (127 to 128 atoms): 97 to 128 s each on 8 vCPUs (AMD EPYC).", "relaxations of a reference crystal or molecule in each functional, in our DFT code, 8 runs (1 to 2 atoms): 4 to 26 s each on 8 vCPUs (AMD EPYC).", "a search for forms and paths with the learned potential PET-OMat-S 1.0, which only proposes structures (127 atoms): 575 s on 8 vCPUs (AMD EPYC).", "a stretch of the search for the lowest path, which is many r²SCAN relaxations and elastic bands, in our DFT code (127 atoms): 115 s on one H100.", "r²SCAN single points at the full cutoff, on the fine mesh with a search for lower electronic states, and on the coarse mesh, in our DFT code, 5 runs (127 to 128 atoms): 41 to 134 s each on one H100.", "single points in PBEsol, RPBE, optB86b-vdW, in our DFT code, 2 runs (127 to 128 atoms): 33 to 97 s each on one H100.", "a search for single sites' forms with the learned potential PET-OMat-S 1.0, which only proposes structures, 2 runs (127 to 128 atoms): 79 to 734 s each on 4 vCPUs (AMD EPYC).", "r²SCAN relaxations of one site, in our DFT code, 2 runs (127 to 128 atoms): 66 to 190 s each on 8 vCPUs (AMD EPYC, Intel Xeon Platinum 8259CL)."]}